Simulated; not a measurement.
{"formula": "ZnIn2SnCl6", "space_group": "P1", "property": "effective masses", "method": {"name": "r²SCAN+rVV10 without spin–orbit coupling or phonons, as the bare bands' conductivity masses, averaged over each edge's carriers at 300 K", "program": "The DFT code and BoltzTraP2 26.3.1", "known_error": "In our tests against HSE06 with spin–orbit coupling, r²SCAN's mean masses were 8% off for the electrons of 12 semiconductors and 13% off for the holes of nine, which were mostly too light."}, "notes": ["A carrier's mass is the harmonic mean over directions.", "The distance to the next band is the least at one k-point, among the states within 0.1 eV of the edge.", "Spin–orbit coupling on its heavy atoms can change the masses markedly.", "Coordinates of k are in the reciprocal axes of the conventional cell.", "The remaining notes are on the crystal's structure and ground state.", "The gap of a halide in r²SCAN+rVV10 is typically 25 to 35% too narrow, by our tests."], "caution": "The crystal's structure or ground state is in some doubt; see the notes after the results.", "structure": {"cell": {"a": 6.398, "b": 8.257, "c": 7.109, "alpha": 54.06, "beta": 68.64, "gamma": 75.66}, "sites": [["Zn", "1a", 0, 0, 0], ["In", "1a", 0.2829, 0.2296, 0.2118], ["In", "1a", 0.7211, 0.7794, 0.78], ["Sn", "1a", 0.4403, 0.5126, 0.387], ["Cl", "1a", 0.1096, 0.3202, 0.802], ["Cl", "1a", 0.0912, 0.8542, 0.3519], ["Cl", "1a", 0.1971, 0.8543, 0.8009], ["Cl", "1a", 0.7014, 0.1981, 0.4279], ["Cl", "1a", 0.6056, 0.5278, 0.6399], ["Cl", "1a", 0.6303, 0.9917, 0.0719]], "relaxed_in": "r²SCAN+rVV10", "starting_structure": "a calculated one from the Alexandria database"}, "values": {"electron_mass_mₑ": 1.9, "electron_masses_by_direction_mₑ": {"at 11° from [101]": 1.5, "at 14° from [10−1]": 1.8, "at 17° from the normal to the ac plane": 2.8}, "electron_density_of_states_mass_mₑ": 3.0, "effective_density_of_conduction_states_at_300_K_per_cm3": 1.3e+20, "conduction_bottom_at": "near k = (0.61, 0.15, 0.38)", "distance_to_the_next_conduction_band_eV": 0.23, "hole_mass_mₑ": 2.2, "hole_masses_by_direction_mₑ": {"at 7° from c": 1.2, "at 7° from the normal to the ac plane": 2.6, "at 11° from the normal to the bc plane": 6.7}, "hole_density_of_states_mass_mₑ": 4.6, "effective_density_of_valence_states_at_300_K_per_cm3": 2.5e+20, "valence_top_at": "near k = (0.33, 0.02, 0.09)", "distance_to_the_next_valence_band_eV": 0.45}, "ground_state": {"method": "r²SCAN+rVV10", "program": "dft", "energy_above_hull_meV_per_atom": 58, "magnetic_order": "none"}, "notes_on_the_results": {"notes": ["The remaining notes are on the crystal's structure and ground state.", "The crystal's relaxation moved far from the starting structure."]}, "run_times": {"this_property": ["r²SCAN+rVV10 single point with band energies, 5 runs (10 atoms, 36 k-points): from 15 s (bands at 106 k-points) to 43 s (bands at 320 k-points) on 16 vCPUs (Intel Xeon), summing to 2.3 min.", "r²SCAN+rVV10 single point with band energies (10 atoms, 36 k-points, bands at 2 k-points): 16 s on 4 vCPUs (Intel Xeon).", "BoltzTraP2, band interpolation and Boltzmann transport (10 atoms, 4 bands, 622 irreducible k-points): 8 s on 4 vCPUs (AMD EPYC).", "Together these used 38 vCPU-minutes."]}}